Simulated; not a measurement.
{"material": "monolayer SnS₂ on Cr(100)", "family": "contacts to monolayer semiconductors", "design": {"channel": "SnS2", "contact": "Cr", "face": "(100)"}, "system": "monolayer SnS₂ on Cr(100)", "channel": "SnS₂", "contact": "Cr", "contact_structure": "bcc", "contact_face": "(100)", "method": "One unstrained sheet on a slab of the contact, relaxed in r²SCAN+rVV10 by our DFT code, with 0.1 eV of Gaussian smearing, from a structure that the learned potential PET-MAD had chosen and relaxed. The free sheet's HSE06 band edges, with spin–orbit shifts from r²SCAN in VASP, are placed by the electrostatic potential at the sheet's innermost atoms. The values are the cells' weighted mean.", "check_against_measurements": {"summary": "Against published spectra of 18 monolayers on clean conductors (such as those of Bruix et al.), hole barriers were 0.20 eV off (root mean square, and 0.64 at worst), and the change from one channel to another 0.13 eV off, while three monolayer transistors' electron barriers (Xing et al. and Liu et al.) were 0.16 to 0.63 eV under the calculated ones. The change from one contact to another is much less sure: in those spectra it was 0.23 eV off, no better than predicting no change (0.20), and in devices, mostly of thicker flakes that were calculated as one sheet, it was 0.34 eV off against 0.42, a gain that rests on one laboratory's series, with only 5 of 14 large calculated changes measured at half their size or more. One more measured contact gave no result, as its relaxation didn't settle. A later comparison, with one spectrum each of MoSSe, WSSe, PtTe₂, phosphorene, arsenene and PbI₂ (such as that of Sakano et al.), was worse: their hole barriers were 0.38 eV off (0.73 for phosphorene), and a change of channel 0.41 eV, against 0.73 for predicting none. Beyond those, only the dichalcogenides of Mo and W, PtSe₂, InSe and GaSe were compared. The other properties, the metallic compounds and most of the other contacts weren't.", "properties": {"electron barrier": {"bar": "missed, with an error of 0.23 eV in a change of contact in spectra, against 0.20 for predicting no change, though it met the bar in devices and, over all the spectra, for a change of channel", "least_change_taken_as_resolved": "0.45 eV"}, "hole barrier": {"bar": "missed, with an error of 0.23 eV in a change of contact in spectra, against 0.20 for predicting no change, though it met the bar in devices and, over all the spectra, for a change of channel", "least_change_taken_as_resolved": "0.45 eV"}}, "failed": {"a barrier's change between two contacts, against spectra": "an error in a change of 0.23 eV, against a bar of 0.40 and 0.20 for predicting no change, though it beat that against devices"}}, "limits": "This is an ideal, clean and static contact to an undoped sheet, unlike a metal that is evaporated straight onto one. The free sheet's edges are moved rigidly, which leaves out the contact's screening of the gap and the mixing of their states. Barriers read from transistors can be far lower. Only pure Fe, Co and Ni have spin, and no charge density wave is looked for, though a contact's free top layer can relax into one. The sheet can shift one thin slab's work function by up to about 0.3 eV.", "caution": "Some of these results are doubtful; see the notes after them.", "definitions": "The electron barrier is the sheet's conduction edge less the Fermi level, and the hole barrier the Fermi level less its valence edge. The spacing is between the two facing planes of atoms. The work of separation parts the two without letting either relax.", "free_sheet": {"structure": "1T", "lattice_A": [3.655, 3.655], "ionisation_energy_eV": 7.399, "electron_affinity_eV": 4.935}, "values": {"electron_barrier_eV": 0.697, "hole_barrier_eV": 1.766, "work_function_of_slab_underside_eV": 4.158, "vacuum_level_change_on_adding_sheet_eV": 1.517, "rigid_work_of_separation_J_per_m2": 8.262, "spacing_between_outer_planes_A": 1.254}, "cells": [{"contact_thickness": "6 planes", "contact_strains": [0.0154, -0.0169], "area_A2": 127.28, "weight": 0.5, "values": {"electron_barrier_eV": 0.707, "hole_barrier_eV": 1.756, "work_function_of_slab_underside_eV": 4.126, "vacuum_level_change_on_adding_sheet_eV": 1.559, "rigid_work_of_separation_J_per_m2": 8.301, "spacing_between_outer_planes_A": 1.261}, "largest_force_eV_per_A": 0.038, "structure_from_learned_potential": {"cell_A": [[-0.0, 6.331, 0.0], [-20.104, -3.165, 0.0], [0.0, 0.0, 27.351]], "symbols": ["Sn", "S", "S", "Sn", "S", "S", "Sn", "S", "S", "Sn", "S", "S", "Sn", "S", "S", "Sn", "S", "S", "Sn", "S", "S", "Sn", "S", "S", "Sn", "S", "S", "Sn", "S", "S", "Sn", "S", "S", "Cr", "Cr", "Cr", "Cr", "Cr", "Cr", "Cr", "Cr", "Cr", "Cr", "Cr", "Cr", "Cr", "Cr", "Cr", "Cr", "Cr", "Cr", "Cr", "Cr", "Cr", "Cr", "Cr", "Cr", "Cr", "Cr", "Cr", "Cr", "Cr", "Cr", "Cr", "Cr", "Cr", "Cr", "Cr", "Cr", "Cr", "Cr", "Cr", "Cr", "Cr", "Cr", "Cr", "Cr", "Cr", "Cr", "Cr", "Cr", "Cr", "Cr", "Cr", "Cr", "Cr", "Cr", "Cr", "Cr", "Cr", "Cr", "Cr", "Cr", "Cr", "Cr", "Cr", "Cr", "Cr", "Cr", "Cr", "Cr", "Cr", "Cr", "Cr", "Cr", "Cr", "Cr", "Cr", "Cr", "Cr", "Cr", "Cr", "Cr", "Cr", "Cr", "Cr", "Cr", "Cr", "Cr", "Cr", "Cr", "Cr", "Cr", "Cr", "Cr", "Cr", "Cr", "Cr", "Cr"], "positions_A": [[-21.924, 3.973, 18.873], [-21.906, 6.069, 20.351], [-19.549, 5.054, 15.041], [-18.385, 3.966, 18.582], [-18.203, 6.094, 20.006], [-16.359, 4.949, 15.779], [-20.178, 7.168, 18.793], [-20.054, 9.259, 20.274], [-18.026, 8.686, 15.061], [-14.574, 3.926, 18.374], [-14.644, 6.087, 19.755], [-13.122, 4.855, 15.014], [-16.516, 7.18, 18.38], [-16.417, 9.291, 19.873], [-14.658, 7.553, 15.083], [-10.912, 3.977, 18.585], [-10.993, 6.086, 20.052], [-9.265, 3.683, 15.131], [-12.709, 7.149, 18.455], [-12.794, 9.231, 19.954], [-11.822, 8.447, 15.169], [-7.269, 3.987, 18.727], [-7.315, 6.068, 20.228], [-4.487, 5.907, 15.058], [-9.078, 7.118, 18.687], [-9.133, 9.247, 20.115], [-8.091, 7.158, 15.006], [-3.588, 3.947, 18.826], [-3.669, 6.06, 20.291], [-0.752, 4.619, 15.141], [-5.459, 7.08, 18.763], [-5.48, 9.212, 20.194], [-3.289, 9.376, 15.106], [-2.578, 5.1, 13.926], [-1.314, 2.636, 13.936], [0.065, -0.016, 13.903], [-5.022, 3.962, 13.855], [-3.781, 1.331, 13.812], [-7.556, 2.771, 13.824], [-6.276, 0.195, 13.832], [-11.241, 4.092, 13.939], [-10.021, 1.622, 13.925], [-8.793, -0.95, 13.807], [-13.712, 2.941, 13.907], [-12.65, 0.437, 13.899], [-16.336, 1.795, 13.758], [-15.139, -0.821, 14.04], [-18.96, 0.63, 13.909], [-17.558, -1.93, 14.016], [-0.64, 4.44, 12.542], [-19.479, -1.276, 12.549], [-18.237, 2.5, 12.526], [-3.154, 3.272, 12.532], [-1.902, 0.682, 12.561], [-5.642, 2.065, 12.548], [-4.413, -0.535, 12.5], [-9.413, 3.447, 12.527], [-8.15, 0.914, 12.491], [-6.916, 4.649, 12.546], [-11.925, 2.288, 12.533], [-10.662, -0.289, 12.569], [-14.433, 1.068, 12.524], [-13.191, -1.489, 12.547], [-16.965, -0.093, 12.541], [-15.705, 3.661, 12.537], [-18.847, 0.594, 11.082], [-17.591, -1.978, 11.082], [-16.334, 1.781, 11.082], [-1.256, 2.572, 11.082], [0.0, 0.0, 11.082], [-3.769, 1.385, 11.082], [-2.513, 5.144, 11.082], [-7.539, 2.77, 11.082], [-6.282, 0.198, 11.082], [-5.026, 3.957, 11.082], [-10.052, 1.583, 11.082], [-8.795, -0.989, 11.082], [-12.565, 0.396, 11.082], [-11.308, 4.155, 11.082], [-15.078, -0.791, 11.082], [-13.821, 2.968, 11.082], [-16.962, -0.099, 9.717], [-15.706, 3.66, 9.717], [-14.45, 1.088, 9.717], [-19.475, -1.286, 9.717], [-18.219, 2.473, 9.717], [-1.885, 0.692, 9.717], [-0.628, 4.452, 9.717], [-5.654, 2.077, 9.717], [-4.398, -0.495, 9.717], [-3.141, 3.264, 9.717], [-8.167, 0.89, 9.717], [-6.911, 4.649, 9.717], [-10.68, -0.297, 9.717], [-9.424, 3.462, 9.717], [-13.193, -1.484, 9.717], [-11.936, 2.275, 9.717], [-15.078, -0.791, 8.167], [-13.821, 2.968, 8.167], [-12.565, 0.396, 8.167], [-17.591, -1.978, 8.167], [-16.334, 1.781, 8.167], [0.0, 0.0, 8.167], [-18.847, 0.594, 8.167], [-3.769, 1.385, 8.167], [-2.513, 5.144, 8.167], [-1.256, 2.572, 8.167], [-6.282, 0.198, 8.167], [-5.026, 3.957, 8.167], [-8.795, -0.989, 8.167], [-7.539, 2.77, 8.167], [-11.308, 4.155, 8.167], [-10.052, 1.583, 8.167], [-13.193, -1.484, 7.0], [-11.936, 2.275, 7.0], [-10.68, -0.297, 7.0], [-15.706, 3.66, 7.0], [-14.45, 1.088, 7.0], [-18.219, 2.473, 7.0], [-16.962, -0.099, 7.0], [-1.885, 0.692, 7.0], [-0.628, 4.452, 7.0], [-19.475, -1.286, 7.0], [-4.398, -0.495, 7.0], [-3.141, 3.264, 7.0], [-6.911, 4.649, 7.0], [-5.654, 2.077, 7.0], [-9.424, 3.462, 7.0], [-8.167, 0.89, 7.0]]}, "structure_after_dft": {"cell_A": [[-0.0, 6.331, 0.0], [-20.104, -3.165, 0.0], [0.0, 0.0, 27.351]], "symbols": ["Sn", "S", "S", "Sn", "S", "S", "Sn", "S", "S", "Sn", "S", "S", "Sn", "S", "S", "Sn", "S", "S", "Sn", "S", "S", "Sn", "S", "S", "Sn", "S", "S", "Sn", "S", "S", "Sn", "S", "S", "Cr", "Cr", "Cr", "Cr", "Cr", "Cr", "Cr", "Cr", "Cr", "Cr", "Cr", "Cr", "Cr", "Cr", "Cr", "Cr", "Cr", "Cr", "Cr", "Cr", "Cr", "Cr", "Cr", "Cr", "Cr", "Cr", "Cr", "Cr", "Cr", "Cr", "Cr", "Cr", "Cr", "Cr", "Cr", "Cr", "Cr", "Cr", "Cr", "Cr", "Cr", "Cr", "Cr", "Cr", "Cr", "Cr", "Cr", "Cr", "Cr", "Cr", "Cr", "Cr", "Cr", "Cr", "Cr", "Cr", "Cr", "Cr", "Cr", "Cr", "Cr", "Cr", "Cr", "Cr", "Cr", "Cr", "Cr", "Cr", "Cr", "Cr", "Cr", "Cr", "Cr", "Cr", "Cr", "Cr", "Cr", "Cr", "Cr", "Cr", "Cr", "Cr", "Cr", "Cr", "Cr", "Cr", "Cr", "Cr", "Cr", "Cr", "Cr", "Cr", "Cr", "Cr", "Cr", "Cr"], "positions_A": [[-21.985, 3.915, 18.451], [-21.932, 6.0, 19.966], [-19.512, 5.064, 15.102], [-18.413, 3.863, 18.16], [-18.192, 6.025, 19.518], [-16.328, 4.911, 15.86], [-20.222, 7.079, 18.38], [-20.112, 9.176, 19.852], [-17.929, 8.649, 15.138], [-14.531, 3.768, 18.0], [-14.703, 5.97, 19.31], [-13.136, 4.85, 15.093], [-16.507, 7.086, 17.869], [-16.444, 9.192, 19.436], [-14.756, 7.581, 15.166], [-10.97, 3.935, 18.454], [-11.018, 6.0, 19.98], [-9.312, 3.675, 15.154], [-12.642, 7.067, 18.27], [-12.835, 9.131, 19.781], [-11.844, 8.397, 15.202], [-7.281, 3.896, 18.469], [-7.323, 6.0, 19.949], [-4.459, 5.937, 15.099], [-9.18, 7.036, 18.507], [-9.137, 9.185, 19.907], [-8.104, 7.11, 15.083], [-3.691, 3.922, 18.563], [-3.676, 6.051, 19.988], [-0.727, 4.67, 15.164], [-5.5, 7.099, 18.506], [-5.513, 9.18, 20.018], [-3.251, 9.376, 15.138], [-2.572, 5.105, 13.98], [-1.264, 2.66, 13.987], [0.015, 0.043, 13.93], [-5.029, 3.981, 13.913], [-3.759, 1.341, 13.846], [-7.54, 2.743, 13.914], [-6.279, 0.194, 13.892], [-11.296, 4.065, 13.978], [-10.002, 1.631, 13.988], [-8.817, -0.953, 13.849], [-13.72, 2.913, 13.98], [-12.56, 0.373, 13.911], [-16.329, 1.781, 13.776], [-15.105, -0.83, 14.086], [-18.946, 0.65, 13.974], [-17.566, -1.935, 14.024], [-0.642, 4.445, 12.605], [-19.472, -1.258, 12.615], [-18.262, 2.517, 12.598], [-3.168, 3.286, 12.61], [-1.897, 0.698, 12.583], [-5.649, 2.072, 12.588], [-4.42, -0.53, 12.588], [-9.396, 3.438, 12.61], [-8.146, 0.922, 12.586], [-6.916, 4.65, 12.588], [-11.919, 2.284, 12.607], [-10.669, -0.301, 12.582], [-14.401, 1.048, 12.598], [-13.199, -1.512, 12.616], [-16.954, -0.093, 12.568], [-15.71, 3.655, 12.572], [-18.847, 0.594, 11.135], [-17.591, -1.978, 11.135], [-16.334, 1.781, 11.135], [-1.256, 2.572, 11.135], [0.0, 0.0, 11.135], [-3.769, 1.385, 11.135], [-2.513, 5.144, 11.135], [-7.539, 2.77, 11.135], [-6.282, 0.198, 11.135], [-5.026, 3.957, 11.135], [-10.052, 1.583, 11.135], [-8.795, -0.989, 11.135], [-12.565, 0.396, 11.135], [-11.308, 4.155, 11.135], [-15.078, -0.791, 11.135], [-13.821, 2.968, 11.135], [-16.962, -0.099, 9.804], [-15.706, 3.66, 9.804], [-14.45, 1.088, 9.804], [-19.475, -1.286, 9.804], [-18.219, 2.473, 9.804], [-1.885, 0.692, 9.804], [-0.628, 4.452, 9.804], [-5.654, 2.077, 9.804], [-4.398, -0.495, 9.804], [-3.141, 3.264, 9.804], [-8.167, 0.89, 9.804], [-6.911, 4.649, 9.804], [-10.68, -0.297, 9.804], [-9.424, 3.462, 9.804], [-13.193, -1.484, 9.804], [-11.936, 2.275, 9.804], [-15.078, -0.791, 8.293], [-13.821, 2.968, 8.293], [-12.565, 0.396, 8.293], [-17.591, -1.978, 8.293], [-16.334, 1.781, 8.293], [0.0, 0.0, 8.293], [-18.847, 0.594, 8.293], [-3.769, 1.385, 8.293], [-2.513, 5.144, 8.293], [-1.256, 2.572, 8.293], [-6.282, 0.198, 8.293], [-5.026, 3.957, 8.293], [-8.795, -0.989, 8.293], [-7.539, 2.77, 8.293], [-11.308, 4.155, 8.293], [-10.052, 1.583, 8.293], [-13.193, -1.484, 7.07], [-11.936, 2.275, 7.07], [-10.68, -0.297, 7.07], [-15.706, 3.66, 7.07], [-14.45, 1.088, 7.07], [-18.219, 2.473, 7.07], [-16.962, -0.099, 7.07], [-1.885, 0.692, 7.07], [-0.628, 4.452, 7.07], [-19.475, -1.286, 7.07], [-4.398, -0.495, 7.07], [-3.141, 3.264, 7.07], [-6.911, 4.649, 7.07], [-5.654, 2.077, 7.07], [-9.424, 3.462, 7.07], [-8.167, 0.89, 7.07]]}}, {"contact_thickness": "7 planes", "contact_strains": [0.0154, -0.0169], "area_A2": 127.28, "weight": 0.5, "values": {"electron_barrier_eV": 0.687, "hole_barrier_eV": 1.777, "work_function_of_slab_underside_eV": 4.19, "vacuum_level_change_on_adding_sheet_eV": 1.474, "rigid_work_of_separation_J_per_m2": 8.222, "spacing_between_outer_planes_A": 1.246}, "largest_force_eV_per_A": 0.011, "structure_from_learned_potential": {"cell_A": [[-0.0, 6.331, 0.0], [-20.104, -3.165, 0.0], [0.0, 0.0, 28.866]], "symbols": ["Sn", "S", "S", "Sn", "S", "S", "Sn", "S", "S", "Sn", "S", "S", "Sn", "S", "S", "Sn", "S", "S", "Sn", "S", "S", "Sn", "S", "S", "Sn", "S", "S", "Sn", "S", "S", "Sn", "S", "S", "Cr", "Cr", "Cr", "Cr", "Cr", "Cr", "Cr", "Cr", "Cr", "Cr", "Cr", "Cr", "Cr", "Cr", "Cr", "Cr", "Cr", "Cr", "Cr", "Cr", "Cr", "Cr", "Cr", "Cr", "Cr", "Cr", "Cr", "Cr", "Cr", "Cr", "Cr", "Cr", "Cr", "Cr", "Cr", "Cr", "Cr", "Cr", "Cr", "Cr", "Cr", "Cr", "Cr", "Cr", "Cr", "Cr", "Cr", "Cr", "Cr", "Cr", "Cr", "Cr", "Cr", "Cr", "Cr", "Cr", "Cr", "Cr", "Cr", "Cr", "Cr", "Cr", "Cr", "Cr", "Cr", "Cr", "Cr", "Cr", "Cr", "Cr", "Cr", "Cr", "Cr", "Cr", "Cr", "Cr", "Cr", "Cr", "Cr", "Cr", "Cr", "Cr", "Cr", "Cr", "Cr", "Cr", "Cr", "Cr", "Cr", "Cr", "Cr", "Cr", "Cr", "Cr", "Cr", "Cr", "Cr", "Cr", "Cr", "Cr", "Cr", "Cr", "Cr", "Cr", "Cr", "Cr", "Cr", "Cr", "Cr", "Cr", "Cr", "Cr"], "positions_A": [[-21.958, 3.945, 20.169], [-21.889, 6.058, 21.622], [-19.531, 5.05, 16.471], [-18.41, 3.92, 19.768], [-18.192, 6.07, 21.147], [-16.336, 4.916, 17.217], [-20.212, 7.165, 20.018], [-20.041, 9.238, 21.519], [-18.015, 8.667, 16.479], [-14.504, 3.809, 19.534], [-14.652, 6.032, 20.788], [-13.127, 4.853, 16.437], [-16.547, 7.136, 19.46], [-16.406, 9.236, 20.989], [-14.664, 7.55, 16.536], [-10.853, 3.937, 20.073], [-11.03, 6.033, 21.543], [-9.268, 3.676, 16.552], [-12.569, 7.133, 19.781], [-12.821, 9.187, 21.3], [-11.826, 8.459, 16.549], [-7.245, 3.955, 20.352], [-7.305, 6.054, 21.83], [-4.507, 5.888, 16.579], [-9.059, 7.086, 20.271], [-9.151, 9.221, 21.694], [-8.063, 7.164, 16.42], [-3.717, 3.932, 20.285], [-3.617, 6.061, 21.715], [-0.754, 4.6, 16.48], [-5.499, 7.147, 20.36], [-5.46, 9.229, 21.866], [-3.308, 9.37, 16.468], [-2.635, 5.106, 15.369], [-1.309, 2.59, 15.364], [0.078, -0.0, 15.326], [-5.07, 3.98, 15.293], [-3.802, 1.267, 15.245], [-7.514, 2.81, 15.291], [-6.242, 0.176, 15.271], [-11.241, 4.107, 15.37], [-9.981, 1.65, 15.37], [-8.795, -0.946, 15.236], [-13.726, 2.93, 15.346], [-12.639, 0.428, 15.321], [-16.316, 1.782, 15.185], [-15.133, -0.811, 15.47], [-18.942, 0.612, 15.337], [-17.542, -1.945, 15.45], [-0.648, 4.438, 13.953], [-19.472, -1.278, 13.945], [-18.241, 2.496, 13.926], [-3.16, 3.261, 13.948], [-1.902, 0.682, 13.968], [-5.645, 2.063, 13.945], [-4.409, -0.535, 13.881], [-9.411, 3.453, 13.93], [-8.15, 0.918, 13.911], [-6.919, 4.654, 13.946], [-11.921, 2.292, 13.953], [-10.666, -0.291, 13.97], [-14.421, 1.064, 13.924], [-13.197, -1.494, 13.952], [-16.958, -0.094, 13.949], [-15.706, 3.65, 13.945], [-18.847, 0.594, 12.54], [-17.591, -1.978, 12.54], [-16.334, 1.781, 12.54], [-1.256, 2.572, 12.54], [0.0, 0.0, 12.54], [-3.769, 1.385, 12.54], [-2.513, 5.144, 12.54], [-7.539, 2.77, 12.54], [-6.282, 0.198, 12.54], [-5.026, 3.957, 12.54], [-10.052, 1.583, 12.54], [-8.795, -0.989, 12.54], [-12.565, 0.396, 12.54], [-11.308, 4.155, 12.54], [-15.078, -0.791, 12.54], [-13.821, 2.968, 12.54], [-16.962, -0.099, 11.088], [-15.706, 3.66, 11.088], [-14.45, 1.088, 11.088], [-19.475, -1.286, 11.088], [-18.219, 2.473, 11.088], [-1.885, 0.692, 11.088], [-0.628, 4.452, 11.088], [-5.654, 2.077, 11.088], [-4.398, -0.495, 11.088], [-3.141, 3.264, 11.088], [-8.167, 0.89, 11.088], [-6.911, 4.649, 11.088], [-10.68, -0.297, 11.088], [-9.424, 3.462, 11.088], [-13.193, -1.484, 11.088], [-11.936, 2.275, 11.088], [-15.078, -0.791, 9.711], [-13.821, 2.968, 9.711], [-12.565, 0.396, 9.711], [-17.591, -1.978, 9.711], [-16.334, 1.781, 9.711], [0.0, 0.0, 9.711], [-18.847, 0.594, 9.711], [-3.769, 1.385, 9.711], [-2.513, 5.144, 9.711], [-1.256, 2.572, 9.711], [-6.282, 0.198, 9.711], [-5.026, 3.957, 9.711], [-8.795, -0.989, 9.711], [-7.539, 2.77, 9.711], [-11.308, 4.155, 9.711], [-10.052, 1.583, 9.711], [-13.193, -1.484, 8.171], [-11.936, 2.275, 8.171], [-10.68, -0.297, 8.171], [-15.706, 3.66, 8.171], [-14.45, 1.088, 8.171], [-18.219, 2.473, 8.171], [-16.962, -0.099, 8.171], [-1.885, 0.692, 8.171], [-0.628, 4.452, 8.171], [-19.475, -1.286, 8.171], [-4.398, -0.495, 8.171], [-3.141, 3.264, 8.171], [-6.911, 4.649, 8.171], [-5.654, 2.077, 8.171], [-9.424, 3.462, 8.171], [-8.167, 0.89, 8.171], [-11.308, 4.155, 7.0], [-10.052, 1.583, 7.0], [-8.795, -0.989, 7.0], [-13.821, 2.968, 7.0], [-12.565, 0.396, 7.0], [-16.334, 1.781, 7.0], [-15.078, -0.791, 7.0], [0.0, 0.0, 7.0], [-18.847, 0.594, 7.0], [-17.591, -1.978, 7.0], [-2.513, 5.144, 7.0], [-1.256, 2.572, 7.0], [-5.026, 3.957, 7.0], [-3.769, 1.385, 7.0], [-7.539, 2.77, 7.0], [-6.282, 0.198, 7.0]]}, "structure_after_dft": {"cell_A": [[-0.0, 6.331, 0.0], [-20.104, -3.165, 0.0], [0.0, 0.0, 28.866]], "symbols": ["Sn", "S", "S", "Sn", "S", "S", "Sn", "S", "S", "Sn", "S", "S", "Sn", "S", "S", "Sn", "S", "S", "Sn", "S", "S", "Sn", "S", "S", "Sn", "S", "S", "Sn", "S", "S", "Sn", "S", "S", "Cr", "Cr", "Cr", "Cr", "Cr", "Cr", "Cr", "Cr", "Cr", "Cr", "Cr", "Cr", "Cr", "Cr", "Cr", "Cr", "Cr", "Cr", "Cr", "Cr", "Cr", "Cr", "Cr", "Cr", "Cr", "Cr", "Cr", "Cr", "Cr", "Cr", "Cr", "Cr", "Cr", "Cr", "Cr", "Cr", "Cr", "Cr", "Cr", "Cr", "Cr", "Cr", "Cr", "Cr", "Cr", "Cr", "Cr", "Cr", "Cr", "Cr", "Cr", "Cr", "Cr", "Cr", "Cr", "Cr", "Cr", "Cr", "Cr", "Cr", "Cr", "Cr", "Cr", "Cr", "Cr", "Cr", "Cr", "Cr", "Cr", "Cr", "Cr", "Cr", "Cr", "Cr", "Cr", "Cr", "Cr", "Cr", "Cr", "Cr", "Cr", "Cr", "Cr", "Cr", "Cr", "Cr", "Cr", "Cr", "Cr", "Cr", "Cr", "Cr", "Cr", "Cr", "Cr", "Cr", "Cr", "Cr", "Cr", "Cr", "Cr", "Cr", "Cr", "Cr", "Cr", "Cr", "Cr", "Cr", "Cr", "Cr", "Cr", "Cr"], "positions_A": [[-22.004, 3.874, 19.832], [-21.962, 5.959, 21.347], [-19.511, 5.072, 16.502], [-18.432, 3.821, 19.581], [-18.224, 5.986, 20.938], [-16.334, 4.91, 17.275], [-20.241, 7.043, 19.777], [-20.146, 9.137, 21.256], [-17.951, 8.662, 16.511], [-14.553, 3.733, 19.428], [-14.728, 5.936, 20.737], [-13.143, 4.842, 16.488], [-16.534, 7.059, 19.306], [-16.466, 9.161, 20.871], [-14.742, 7.57, 16.548], [-10.992, 3.898, 19.859], [-11.045, 5.963, 21.386], [-9.303, 3.653, 16.534], [-12.672, 7.03, 19.68], [-12.853, 9.095, 21.195], [-11.838, 8.414, 16.61], [-7.309, 3.857, 19.861], [-7.351, 5.96, 21.344], [-4.467, 5.934, 16.528], [-9.21, 6.997, 19.906], [-9.158, 9.145, 21.307], [-8.092, 7.113, 16.493], [-3.721, 3.874, 19.939], [-3.701, 6.007, 21.358], [-0.73, 4.646, 16.558], [-5.536, 7.064, 19.898], [-5.537, 9.144, 21.409], [-3.263, 9.396, 16.515], [-2.587, 5.117, 15.4], [-1.273, 2.661, 15.396], [0.017, 0.041, 15.344], [-5.061, 4.012, 15.316], [-3.762, 1.325, 15.256], [-7.506, 2.72, 15.315], [-6.273, 0.19, 15.291], [-11.291, 4.052, 15.389], [-9.997, 1.616, 15.409], [-8.817, -0.943, 15.255], [-13.705, 2.914, 15.396], [-12.554, 0.377, 15.324], [-16.329, 1.78, 15.176], [-15.121, -0.844, 15.506], [-18.958, 0.643, 15.386], [-17.548, -1.917, 15.445], [-0.643, 4.443, 13.975], [-19.479, -1.261, 13.988], [-18.257, 2.515, 13.964], [-3.169, 3.281, 13.985], [-1.898, 0.695, 13.961], [-5.653, 2.068, 13.959], [-4.414, -0.528, 13.953], [-9.396, 3.441, 13.987], [-8.151, 0.92, 13.956], [-6.913, 4.654, 13.959], [-11.92, 2.283, 13.97], [-10.668, -0.3, 13.96], [-14.406, 1.046, 13.967], [-13.192, -1.51, 13.987], [-16.958, -0.096, 13.945], [-15.704, 3.656, 13.948], [-18.847, 0.594, 12.556], [-17.591, -1.978, 12.556], [-16.334, 1.781, 12.556], [-1.256, 2.572, 12.556], [0.0, 0.0, 12.556], [-3.769, 1.385, 12.556], [-2.513, 5.144, 12.556], [-7.539, 2.77, 12.556], [-6.282, 0.198, 12.556], [-5.026, 3.957, 12.556], [-10.052, 1.583, 12.556], [-8.795, -0.989, 12.556], [-12.565, 0.396, 12.556], [-11.308, 4.155, 12.556], [-15.078, -0.791, 12.556], [-13.821, 2.968, 12.556], [-16.962, -0.099, 11.15], [-15.706, 3.66, 11.15], [-14.45, 1.088, 11.15], [-19.475, -1.286, 11.15], [-18.219, 2.473, 11.15], [-1.885, 0.692, 11.15], [-0.628, 4.452, 11.15], [-5.654, 2.077, 11.15], [-4.398, -0.495, 11.15], [-3.141, 3.264, 11.15], [-8.167, 0.89, 11.15], [-6.911, 4.649, 11.15], [-10.68, -0.297, 11.15], [-9.424, 3.462, 11.15], [-13.193, -1.484, 11.15], [-11.936, 2.275, 11.15], [-15.078, -0.791, 9.76], [-13.821, 2.968, 9.76], [-12.565, 0.396, 9.76], [-17.591, -1.978, 9.76], [-16.334, 1.781, 9.76], [0.0, 0.0, 9.76], [-18.847, 0.594, 9.76], [-3.769, 1.385, 9.76], [-2.513, 5.144, 9.76], [-1.256, 2.572, 9.76], [-6.282, 0.198, 9.76], [-5.026, 3.957, 9.76], [-8.795, -0.989, 9.76], [-7.539, 2.77, 9.76], [-11.308, 4.155, 9.76], [-10.052, 1.583, 9.76], [-13.193, -1.484, 8.291], [-11.936, 2.275, 8.291], [-10.68, -0.297, 8.291], [-15.706, 3.66, 8.291], [-14.45, 1.088, 8.291], [-18.219, 2.473, 8.291], [-16.962, -0.099, 8.291], [-1.885, 0.692, 8.291], [-0.628, 4.452, 8.291], [-19.475, -1.286, 8.291], [-4.398, -0.495, 8.291], [-3.141, 3.264, 8.291], [-6.911, 4.649, 8.291], [-5.654, 2.077, 8.291], [-9.424, 3.462, 8.291], [-8.167, 0.89, 8.291], [-11.308, 4.155, 7.049], [-10.052, 1.583, 7.049], [-8.795, -0.989, 7.049], [-13.821, 2.968, 7.049], [-12.565, 0.396, 7.049], [-16.334, 1.781, 7.049], [-15.078, -0.791, 7.049], [0.0, 0.0, 7.049], [-18.847, 0.594, 7.049], [-17.591, -1.978, 7.049], [-2.513, 5.144, 7.049], [-1.256, 2.572, 7.049], [-5.026, 3.957, 7.049], [-3.769, 1.385, 7.049], [-7.539, 2.77, 7.049], [-6.282, 0.198, 7.049]]}}], "notes_on_the_results": {"notes": ["in the first cell, the atoms of the sheet's lowest plane lie from 1.14 to 1.92 Å over the contact's top plane, and the barriers are means over places that differ by up to 0.16 eV", "in the second cell, the atoms of the sheet's lowest plane lie from 1.14 to 1.92 Å over the contact's top plane, and the barriers are means over places that differ by up to 0.17 eV", "a bond in the sheet has changed by over 10%, so the barriers only say where the free sheet's edges would lie"]}, "run_times": ["starting structure from the learned potential PET-MAD, 2 runs (129 to 145 atoms): 174 to 186 s each on 16 vCPUs (AMD EPYC).", "r²SCAN+rVV10 relaxation in our DFT code, 2 runs (129 to 145 atoms): 1,715 to 3,930 s each on 60 vCPUs (AMD EPYC, Intel Xeon).", "r²SCAN+rVV10 single point in our DFT code, 2 runs (129 to 145 atoms): 178 to 260 s each on 60 vCPUs (Intel Xeon).", "r²SCAN+rVV10 single points on the whole and its two parts in our DFT code, 2 runs (129 to 145 atoms): 292 to 474 s each on 60 vCPUs (AMD EPYC)."]}